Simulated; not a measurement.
{"formula": "ZrV2O6", "space_group": "Cm", "property": "band gap", "method": {"name": "HSE06, without phonons or spin–orbit coupling", "program": "dft", "known_error": "In our tests on seven magnetic oxides of Ti or V, HSE06's gap was 0.9 to 2.2 eV wider than the measured one."}, "notes": ["Whether the gap is direct is judged in the zone of the magnetic cell, which is twice as large as the crystal's primitive cell and folds its bands.", "Excitations within a partly filled d shell can absorb light far below this gap.", "The remaining notes are on the crystal's structure and ground state.", "r²SCAN+U can choose the wrong magnetic order, or give one to a crystal that really has none.", "A U can give moments to a compound with one d electron that really has none, as it does the metal SrVO₃, and VO₂, whose ions really pair."], "values": {"band_gap_eV": 2.74, "gap_type": "indirect", "least_direct_gap_eV": 2.78, "sizes_of_the_largest_moments_within_atomic_spheres_μB": {"V": 0.76}}, "structure": {"cell": {"a": 9.677, "b": 3.642, "c": 6.553, "beta": 118.35}, "sites": [["Zr", "2a", 0, 0, 0], ["V", "2a", 0.165, 0, 0.6087], ["V", "2a", 0.8012, 0, 0.3581], ["O", "2a", 0.0132, 0, 0.6849], ["O", "2a", 0.2367, 0, 0.3525], ["O", "2a", 0.3469, 0, 0.8836], ["O", "2a", 0.6303, 0, 0.0659], ["O", "2a", 0.7109, 0, 0.5765], ["O", "2a", 0.9512, 0, 0.278]], "relaxed_in": "r²SCAN+U (U = 1 eV on V)", "starting_structure": "a calculated one from the Alexandria database"}, "ground_state": {"method": "r²SCAN+U", "program": "dft", "energy_above_hull_meV_per_atom": 63, "band_gap_eV": 1.19, "magnetic_order": "antiferromagnetic"}, "run_times": {"this_property": ["HSE06 single point with band energies (18 atoms, 36 k-points, bands at 8 k-points, spin-polarised): 3.2 min on 16 vCPUs (AMD EPYC)."]}}